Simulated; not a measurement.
{"formula": "Ca3Ir6P5", "space_group": "Pmmn", "property": "relaxed structure and formation energy", "method": {"name": "r²SCAN", "program": "our DFT code", "known_error": "On compounds other than oxides and halides in our tests, it missed measured formation enthalpies by 0.06 eV per atom and volumes by 1.6% on average. Its competing phases and elements may have used any of our builds. Put on one zero, their energies agreed within 0.13 meV per atom in nine of ten, but about one magnetic run in fifty ended in another state."}, "notes": ["A learned potential took the relaxation's first steps, and DFT finished it. No distortion of lower symmetry was looked for, except any that an order of spins or orbitals brings, so the crystal may be unstable against one.", "The values with spin–orbit coupling rest on a further run, with no atom moved. All the others leave it out. In our tests on six compounds, our DFT code and VASP differed by 0.01 eV per atom on average in the coupling's effect on the formation energy.", "The hull is built from a list of measured and predicted phases of these elements, in the same method. Most of those were relaxed by a learned potential and then loosely by DFT, which in a few left the potential's cell as it was.", "In our tests the cohesive energies of 22 transition metals missed by 0.4 eV per atom on average, and a compound carries its elements' errors in proportion.", "The states at the Fermi level are averaged over about 0.1 eV.", "A label such as Ca1 counts that element's sites, in the structure's order.", "The formation energy is relative to fcc Ca, fcc Ir and black P (measured enthalpies usually start from red P or else from white P, which lies higher).", "Our list of phases has no other structure of this formula, so none was compared."], "values": {"formation_energy_eV_per_atom": -0.909, "energy_above_hull_meV_per_atom": 80, "cohesive_energy_eV_per_atom": 5.62, "band_gap_eV": 0.0, "states_at_fermi_level_per_eV_per_atom": 0.33, "unenhanced_sommerfeld_coefficient_mJ_per_K2_per_mol_of_atoms": 0.78, "density_g_per_cm3": 10.3, "volume_Å3_per_atom": 16.45, "magnetic_order": "none", "formation_energy_with_spin_orbit_eV_per_atom": -0.889, "band_gap_with_spin_orbit_eV": 0.0, "states_at_fermi_level_with_spin_orbit_per_eV_per_atom": 0.32, "dimensions_of_bonding": 3, "is_polar": false, "nearest_neighbours_Å": {"Ir–P": 2.29, "Ca–P": 2.9}, "neighbours": {"Ca1": "6 P (2 at 2.90 and 4 at 3.06 Å) and 4 Ir (2 at 3.04 and 2 at 3.07 Å) [distorted CaP₆ trigonal prism; 1 more P at 3.67 Å]", "Ca2": "6 P (2 at 2.98 and 4 at 3.01 Å) and 3 Ir (1 at 2.99 and 2 at 3.01 Å) [CaP₆ trigonal prism]", "Ir1": "4 P at 2.41 Å, 2 Ir at 2.75 Å and 4 Ca (2 at 2.99 and 2 at 3.07 Å)", "Ir2": "4 P (2 at 2.32 and 2 at 2.46 Å) and 4 Ir at 2.81 Å [IrP₄ tetrahedron, angles 107 to 118°]", "Ir3": "4 P (2 at 2.35, 1 at 2.38 and 1 at 2.63 Å) and 4 Ir (2 at 2.78 and 2 at 2.81 Å) [IrP₄ tetrahedron, uneven bonds, angles 105 to 112°]", "Ir4": "4 P (1 at 2.29, 1 at 2.32 and 2 at 2.54 Å), 3 Ir (1 at 2.75 and 2 at 3.10 Å) and 2 Ca at 3.01 Å [IrP₄ tetrahedron, uneven bonds, angles 98 to 120°]", "P1": "4 Ir (2 at 2.32 and 2 at 2.38 Å) and 4 Ca at 2.98 Å", "P2": "5 Ir (1 at 2.29, 2 at 2.41 and 2 at 2.54 Å) and 3 Ca (1 at 2.90 and 2 at 3.01 Å)", "P3": "5 Ir at 2.32 to 2.63 Å and 4 Ca (2 at 3.01 and 2 at 3.06 Å)"}, "shortest_distances_of_other_pairs_Å": {"Ca–Ca": 3.54}, "lowest_mixture_of_other_formulas": [{"formula": "Ca4Ir8P7", "space_group": "P2_1/m", "share_of_atoms": 0.969, "formation_energy_eV_per_atom": -1.003, "structure_is_from": "the Materials Project"}, {"formula": "CaIr2", "space_group": "P6_3/mmc", "share_of_atoms": 0.031, "formation_energy_eV_per_atom": -0.545, "structure_is_by_analogy": true}], "energy_above_that_mixture_meV_per_atom": 80}, "structure": {"origin_choice": 2, "cell": {"a": 3.839, "b": 12.099, "c": 9.92}, "sites": [["Ca", "2a", 0.25, 0.25, 0.2293], ["Ca", "4e", 0.25, 0.6035, 0.2559], ["Ir", "2b", 0.25, 0.75, 0.0126], ["Ir", "2b", 0.25, 0.75, 0.5324], ["Ir", "4e", 0.25, 0.0808, 0.4758], ["Ir", "4e", 0.25, 0.5461, 0.891], ["P", "2a", 0.25, 0.25, 0.5988], ["P", "4e", 0.25, 0.13, 0.9761], ["P", "4e", 0.25, 0.5755, 0.6602]], "relaxed_in": "r²SCAN", "before_relaxation": {"source": "a calculated one from the Alexandria database", "space_group": "Pmmn", "origin_choice": 2, "cell": {"a": 3.865, "b": 12.201, "c": 9.955}, "sites": [["Ca", "2a", 0.25, 0.25, 0.2293], ["Ca", "4e", 0.25, 0.6028, 0.2557], ["Ir", "2b", 0.25, 0.75, 0.0131], ["Ir", "2b", 0.25, 0.75, 0.5311], ["Ir", "4e", 0.25, 0.0811, 0.4767], ["Ir", "4e", 0.25, 0.5463, 0.8922], ["P", "2a", 0.25, 0.25, 0.6022], ["P", "4e", 0.25, 0.1307, 0.9758], ["P", "4e", 0.25, 0.5754, 0.6597]]}}, "notes_on_the_results": {"notes": ["Through its 6 P, Ca1 shares edges with 4 Ca and 10 Ir, and corners with 8 Ca (Ca–P–Ca 136 to 143°) and 10 Ir. Through its 6 P, Ca2 shares faces with 2 Ca, edges with 2 Ca and 8 Ir, and corners with 6 Ca (Ca–P–Ca 122 to 143°) and 12 Ir. Through its 4 P, each Ir shares edges with 4 to 5 Ca and 3 to 4 Ir, and corners with 3 to 8 Ca and 6 to 10 Ir (Ir–P–Ir 98 to 145°).", "No lower state came from starting with parallel or opposed spins."]}, "run_times": {"relaxation_and_ground_state": ["The learned potential PET-MAD, first guess at the structure, which DFT may not use (28 atoms): 11 s on 4 vCPUs (AMD EPYC).", "Our DFT code, r²SCAN single point (28 atoms, 20 k-points, spin-polarised): 42 s on 4 vCPUs (Intel Xeon).", "Our DFT code, r²SCAN single point, 13 runs: from 11 s (28 atoms, 84 k-points, light settings) to 82 s (56 atoms, 48 k-points, spin-polarised, light settings) on 16 vCPUs (Intel Xeon), summing to 9.0 min.", "Our DFT code, r²SCAN relaxation, 2 runs (28 atoms): 43 s (84 k-points, 8 steps) and 80 s (216 k-points, 7 steps) on 16 vCPUs (Intel Xeon).", "Our DFT code, r²SCAN single point with band energies (28 atoms, 96 k-points, bands at 117 k-points): 48 s on 16 vCPUs (Intel Xeon).", "Our DFT code, r²SCAN single point with density of states (28 atoms, 48 k-points, 384-point k-mesh for the density of states): 44 s on 16 vCPUs (Intel Xeon).", "Our DFT code, r²SCAN+SOC single point with density of states (28 atoms, 48 k-points, 384-point k-mesh for the density of states): 3.0 min on 16 vCPUs (Intel Xeon).", "Together these used 4.2 vCPU-hours."]}}